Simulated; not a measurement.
{"formula": "NaY3SiS7", "space_group": "P6_3", "property": "spontaneous polarisation and its reversal", "method": {"name": "r²SCAN, by the Berry phase along a path from a relaxed non-polar structure, at 0 K", "program": "The DFT code, with our own scripts for that structure, the path, the branch and the barrier", "known_error": "The error of these figures isn't known, since our tests against measurement counted no such run."}, "notes": ["Of five far references that were found, DFT was given only the two that a learned potential, PET-OMat, chose after relaxing each itself. No value here is the potential's.", "References were sought only in the crystal's primitive cell. An antipolar order that needs a larger cell wasn't tried, and could lie far lower, even below the crystal.", "The search can miss a real ferroelectric, as in our tests it did NaNO₂, which reverses by turning its groups.", "The remaining notes are on the crystal's structure and ground state.", "The gap in r²SCAN is typically 20 to 30% too narrow, by our tests."], "caution": "Some of these results are doubtful; see the notes after them.", "values": {"spontaneous_polarisation_μC_per_cm2": null, "switching_barrier_upper_bound_meV_per_atom": null, "polar_well_depth_upper_bound_meV_per_atom": null, "ideal_switching_field_upper_bound_MV_per_cm": null}, "structure": {"cell": {"a": 9.945, "c": 5.742}, "sites": [["Na", "2a", 0, 0, 0], ["Y", "6c", 0.1315, 0.3623, 0.2849], ["Si", "2b", "1/3", "2/3", 0.8727], ["S", "2b", "1/3", "2/3", 0.5055], ["S", "6c", 0.0971, 0.2612, 0.7472], ["S", "6c", 0.1087, 0.5853, 0.0223]], "relaxed_in": "r²SCAN", "starting_structure": "a measured one from the Crystallography Open Database"}, "ground_state": {"method": "r²SCAN", "program": "dft", "energy_above_hull_meV_per_atom": 60, "magnetic_order": "none"}, "notes_on_the_results": {"notes": ["This run failed a check, so its figures are only in these notes, as calculated, and aren't given as values. The route that was found is so long and so high that it says little of the crystal's own polarisation.", "The polarisation came out as 48.2 μC/cm², along −c. The polarisation is the change from the reference, a non-polar structure halfway to the reversed crystal, on the one branch that the Berry phase follows over 11 points of a path from there to the crystal, which are interpolated and not relaxed. It is the charge that this route carries, and one that moves other atoms, or turns whole molecules, can give another size or the opposite sign.", "Relaxed with its symmetry held, the reference has space group P6_3/m, and came out 190 meV per atom above the crystal.", "With its own axes and origin, it has a = 11.437 Å and c = 4.721 Å, with Na at 2b (0, 0, 0), Y at 6h (0.3837, 0.082, 0.25), Si at 2c (1/3, 2/3, 0.25), S at 2d (2/3, 1/3, 0.25), S at 6h (0.1217, 0.5823, 0.25) and S at 6h (0.2582, 0.219, 0.25).", "From the reference to the crystal, the crystal's sites move along the polarisation by Na +0.87, Y +0.67, Si +0.17, S1 −0.59, S2 +0.89 and S3 −0.69 Å, measured from the mean of the S atoms. The largest shift in any direction is 1.50 Å, of S.", "Barrier to reversal: at most 250 meV per atom, at 52% of the way from the crystal to the reference. The points between the two are interpolated and not relaxed, so the hump may be far smaller or absent on a better path, and another route could be easier. Without the hump, the barrier would be the reference's own height.", "Ideal switching field: at most 266 MV/cm, from the path's steepest slope of the energy against the polarisation, with the whole crystal turning over at once. Real crystals switch at far lower fields, by moving the walls between domains, if they don't break down first.", "The path has a gap at every point that was calculated, and the reference's is 2.38 eV.", "Another reference, in space group P6_3/m, lies 204 meV per atom above the crystal. Its unrelaxed path's barrier is 267 meV per atom. By that route the polarisation would be 38.9 μC/cm² along −c, since other atoms end in other places, and so more or less charge is carried across the crystal.", "The search found only far references, which take a large shear, or a shift of over 1.2 Å for some atom or 0.56 Å as a root mean square. A real crystal may well not switch by so long a route."]}, "run_times": {"this_property": ["The learned potential PET-OMat, screening of polarisation-switching paths (24 atoms, 5 paths): 24 s on 4 vCPUs (AMD EPYC).", "r²SCAN relaxation, 4 runs (24 atoms): from 7 s (20 k-points, 2 steps) to 33 s (36 k-points, 13 steps) on 16 vCPUs (AMD EPYC), summing to 67 s.", "r²SCAN single point, 2 runs (24 atoms, 128 k-points): 10 to 12 s each on 16 vCPUs (AMD EPYC).", "r²SCAN single point with band energies, 2 runs (24 atoms, 20 k-points, bands at 40 k-points): 12 to 17 s each on 16 vCPUs (AMD EPYC).", "r²SCAN single point with band energies, 2 runs (24 atoms, 20 k-points): 14 s (bands at 9 k-points) and 14 s (bands at 10 k-points) on 4 vCPUs (AMD EPYC).", "r²SCAN single point with Berry-phase polarisation, 21 runs (24 atoms, 63 k-points): 22 to 30 s each on 4 vCPUs (AMD EPYC), summing to 9.1 min.", "Together these used 71 vCPU-minutes."]}}